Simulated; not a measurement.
{"formula": "RbNa2(O2)2", "space_group": "P1", "property": "band gap", "method": {"name": "HSE06, without phonons or spin–orbit coupling", "program": "dft", "known_error": "We have no test on such magnets, and in our tests on 44 magnetic insulators of 3d metals HSE06 missed the measured gap by 0.7 eV on average."}, "notes": ["The least direct gap is taken within one spin.", "HSE06's band edges were sought on its k-mesh, at points where the ground state's bands lie at or near their edges, and where its own levels pointed to a narrower gap. So a place that symmetry doesn't fix is usually taken from those bands, and is only rough.", "Coordinates of k are in the reciprocal axes of the conventional cell.", "The remaining notes are on the crystal's structure and ground state.", "r²SCAN can give a metal moments that are too large, or that the real one lacks, and can choose the wrong order."], "caution": "The crystal's structure or ground state is in some doubt; see the notes after the results.", "structure": {"cell": {"a": 4.309, "b": 6.491, "c": 8.12, "alpha": 85.13, "beta": 75.55, "gamma": 73.48}, "sites": [["Rb", "1a", 0, 0, 0], ["Rb", "1a", 0.1813, 0.8623, 0.3814], ["Na", "1a", 0.3839, 0.43, 0.1294], ["Na", "1a", 0.4098, 0.1134, 0.6317], ["Na", "1a", 0.7504, 0.4248, 0.4427], ["Na", "1a", 0.9521, 0.5533, 0.7882], ["O", "1a", 0.2966, 0.3394, 0.4118], ["O", "1a", 0.3307, 0.7675, 0.7038], ["O", "1a", 0.4797, 0.2968, 0.853], ["O", "1a", 0.5846, 0.1689, 0.3226], ["O", "1a", 0.644, 0.7371, 0.5948], ["O", "1a", 0.6155, 0.7116, 0.0518], ["O", "1a", 0.7761, 0.256, 0.7239], ["O", "1a", 0.8174, 0.601, 0.1599]], "relaxed_in": "r²SCAN", "starting_structure": "a calculated one from the Alexandria database"}, "values": {"band_gap_eV": 0.11, "gap_type": "indirect", "valence_top_at": "zone-boundary point k = (0.5, 0.5, 0.5)", "conduction_bottom_at": "zone-boundary point k = (0, 0.5, 0.5)", "least_direct_gap_eV": 0.21, "least_direct_gap_at": "near k = (0.23, 0.36, 0.51)", "sizes_of_the_largest_moments_within_atomic_spheres_μB": {"O": 0.26}}, "ground_state": {"method": "r²SCAN", "program": "dft", "energy_above_hull_meV_per_atom": 57, "band_gap_eV": 0.0, "magnetic_order": "ferromagnetic", "kind_of_order_is_decided_in_this_method": false}, "notes_on_the_results": {"notes": ["Both edges belong to the minority spin.", "The remaining notes are on the crystal's structure and ground state.", "The magnetic order is undecided, since the lowest states are too close to rank with confidence.", "The crystal's O₂ or O₃ groups have unpaired electrons, which r²SCAN spreads into a band. The superoxides of K, Rb and Cs are really insulators (Kováčik et al., 2012, arXiv:1206.1423), and this crystal may well be one too."]}, "run_times": {"this_property": ["HSE06 single point with band energies, 4 runs (14 atoms, 84 k-points, spin-polarised): from 97 s to 3.3 min (both of those: bands at 15 k-points) on 16 vCPUs (Intel Xeon), summing to 10 min."]}}